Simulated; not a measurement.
{"formula": "C18H32Cl2N2O4", "space_group": "P-1", "property": "band gap", "method": {"name": "HSE06, without phonons or spin–orbit coupling, but for the values that name the coupling", "program": "dft", "known_error": ""}, "notes": ["Coordinates of k are in the reciprocal axes of the conventional cell."], "values": {"band_gap_eV": 2.63, "gap_type": "direct", "valence_top_at": "zone-boundary point k = (0, 0.5, 0.5)", "conduction_bottom_at": "zone-boundary point k = (0, 0.5, 0.5)", "least_direct_gap_eV": 2.63, "band_gap_with_spin_orbit_eV": 2.63}, "structure": {"cell": {"a": 7.435, "b": 8.564, "c": 9.1, "alpha": 64.23, "beta": 70.62, "gamma": 81.43}, "sites": [["C", "2i", 0.0435, 0.1752, 0.3672], ["C", "2i", 0.0509, 0.2673, 0.9064], ["C", "2i", 0.1325, 0.865, 0.4722], ["C", "2i", 0.1442, 0.7598, 0.0969], ["C", "2i", 0.1604, 0.0375, 0.3478], ["C", "2i", 0.1894, 0.3489, 0.591], ["C", "2i", 0.3014, 0.1837, 0.6017], ["C", "2i", 0.3433, 0.5321, 0.8441], ["C", "2i", 0.3582, 0.4247, 0.7452], ["H", "2i", 0.0395, 0.3191, 0.9995], ["H", "2i", 0.0459, 0.3423, 0.5872], ["H", "2i", 0.1329, 0.1468, 0.9401], ["H", "2i", 0.0942, 0.5138, 0.7119], ["H", "2i", 0.139, 0.8326, 0.1711], ["H", "2i", 0.2156, 0.636, 0.1486], ["H", "2i", 0.2242, 0.0688, 0.7062], ["H", "2i", 0.2324, 0.8323, 0.9663], ["H", "2i", 0.2581, 0.4608, 0.4771], ["H", "2i", 0.2658, 0.4658, 0.9794], ["H", "2i", 0.2757, 0.657, 0.788], ["H", "2i", 0.3257, 0.1698, 0.483], ["H", "2i", 0.4248, 0.2987, 0.7985], ["H", "2i", 0.4406, 0.1859, 0.6163], ["H", "2i", 0.4418, 0.4935, 0.613], ["H", "2i", 0.487, 0.5579, 0.8351], ["O", "2i", 0.0715, 0.3313, 0.2652], ["O", "2i", 0.2379, 0.7406, 0.4635], ["N", "2i", 0.1683, 0.3944, 0.7378], ["Cl", "2i", 0.3645, 0.0837, 0.1715]], "relaxed_in": "r²SCAN+rVV10", "starting_structure": "a measured one from the Crystallography Open Database"}, "ground_state": {"method": "r²SCAN+rVV10", "program": "dft", "energy_above_hull_meV_per_atom": 180, "band_gap_eV": 1.83, "magnetic_order": "none"}, "notes_on_the_results": {"notes": ["Spin–orbit coupling doesn't change the gap in r²SCAN on this structure, and so is taken not to change HSE06's.", "The remaining notes are on the crystal's structure and ground state.", "Its volume ends 5% smaller than in the measured structure from which it began. The calculation leaves out thermal and zero-point expansion."]}, "run_times": {"this_property": ["HSE06 single point with band energies (58 atoms, 3×3×3 k-mesh, bands at 7 k-points): 28 s on 32 vCPUs (AMD EPYC).", "r²SCAN single point, 2 runs (58 atoms): 10 s (3×3×3 k-mesh) and 16 s (80 k-points) on 16 vCPUs (AMD EPYC).", "r²SCAN single point with band energies, 2 runs (58 atoms, 3×3×3 k-mesh): 14 s (bands at 46 k-points) and 19 s (bands at 106 k-points) on 16 vCPUs (AMD EPYC).", "r²SCAN+SOC single point with band energies (58 atoms, 3×3×3 k-mesh, with a search for the band edges over many further k-points): 21 s on 16 vCPUs (AMD EPYC).", "Together these used 36 vCPU-minutes.", "Of these, the runs added for a study of the band edges with spin–orbit coupling (methods run: r²SCAN, r²SCAN+SOC) used 21 vCPU-minutes.", "A calculation may also rest on runs that weren't added for it."]}}